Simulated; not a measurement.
{"formula": "Nd2CoPtO6", "space_group": "P2_1/c", "property": "band gap and magnetic moments under pressure", "method": {"name": "r²SCAN+U (U = 2.3 eV on Co), from cells of slightly less and more volume with the shape and atoms relaxed, at 0 K", "program": "our DFT code", "known_error": "In our tests of r²SCAN on nine mostly stiff crystals without moments, the gap's dE/d ln V was on average 1.0 eV from the measured one and its dE/dP 7 meV per GPa, though a soft crystal's error per GPa can be many times that, and those tests say nothing of a magnet's slopes; none of those tests used our PAW files with 4f in the core."}, "notes": ["With 4f held in the core, the band edges are those of the other electrons, and the real crystal may have a 4f level between them.", "The slopes leave out spin–orbit coupling, which can change them.", "The remaining notes are on the crystal's structure and ground state.", "Nd is calculated as trivalent, with its 4f electrons held in the core, so their moment and levels are left out. Its PAW file is pslibrary's, regenerated with an added f projector that was set by agreement with VASP.", "VASP's runs for spin–orbit coupling didn't start from the ground state's filling of the orbitals, and with a U they may have ended in others.", "In our tests on oxides, the gap in r²SCAN with a U missed measured ones by 0.5 eV on average, and was about as often too wide as too narrow.", "The ground state's values with spin–orbit coupling are our DFT code's without it, plus the changes that VASP finds in r²SCAN+U, since our DFT code can't add it with our PAW files that hold 4f electrons in the core.", "r²SCAN+U can choose the wrong magnetic order, or give one to a crystal that really has none."], "values": {"gap_slope_with_pressure_meV_per_GPa": 6.8, "gap_slope_with_log_volume_eV": -1.23, "least_direct_gap_slope_with_log_volume_eV": -2.54, "log_moment_slope_with_log_volume": 0.08, "hydrostatic_bulk_modulus_GPa": 180}, "structure": {"cell": {"a": 5.44, "b": 5.801, "c": 9.505, "beta": 124.87}, "sites": [["Nd", "4e", 0.2695, 0.067, 0.7501], ["Co", "2a", 0, 0, 0], ["Pt", "2d", 0.5, 0, 0.5], ["O", "4e", 0.151, 0.0314, 0.2511], ["O", "4e", 0.2469, 0.6953, 0.0498], ["O", "4e", 0.363, 0.2047, 0.0524]], "relaxed_in": "r²SCAN+U (U = 2.3 eV on Co)", "starting_structure": "a calculated one from the Open Quantum Materials Database"}, "ground_state": {"method": "r²SCAN+U", "program": "our DFT code", "energy_above_hull_meV_per_atom": 0, "band_gap_eV": 2.26, "band_gap_with_spin_orbit_eV": 2.22, "magnetic_order_without_4f_moments": "antiferromagnetic"}, "notes_on_the_results": {"notes": ["With 2% less and more volume (steps of 0.02 in ln V), and the shape and atoms relaxed, in the same magnetic order, the pressure changes by +3.76 and −3.43 GPa, which is a bulk modulus of 180 GPa. Each 1% of volume changes a by 0.40%, b by 0.30% and c by 0.32%, and the angles too.", "The r²SCAN+U gap changes by +23 meV when squeezed and by −26 meV when stretched, so dE/d ln V is −1.23 eV and dE/dP is 6.8 meV per GPa.", "The least direct gap changes by +50 meV when squeezed and by −52 meV when stretched, so its dE/d ln V is −2.54 eV and its dE/dP is 14.2 meV per GPa.", "The integral of the spin density's size, which is 0.30 μB per atom, changes by −0.17% when squeezed and by +0.16% when stretched, so d ln m/d ln V is 0.08."]}, "run_times": {"this_property": ["Our DFT code, r²SCAN+U relaxation in a fixed cell, 9 runs (40 atoms, 80 k-points, spin-polarised): from 95 s (2 steps) to 3.4 min (5 steps) on 16 vCPUs (AMD EPYC), summing to 20 min.", "Our DFT code, r²SCAN+U single point with band energies, 3 runs (40 atoms, 80 k-points, spin-polarised): from 73 s (bands at 36 k-points) to 96 s (bands at 72 k-points) on 16 vCPUs (AMD EPYC), summing to 4.2 min.", "Together these used 6.5 vCPU-hours."]}}